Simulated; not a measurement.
{"formula": "Hf6C2ON3", "space_group": "C2/m", "property": "plasma frequency and Fermi velocity", "method": {"name": "r²SCAN", "program": "The DFT code and BoltzTraP2 26.3.1", "known_error": "In our tests on 28 metals, its plasma frequencies missed the measured ones by 13% in the median and were mostly too high, most of all in the magnets Fe and FeSn, at 1.7 and 2.6 times the measured."}, "notes": ["BoltzTraP2 interpolated the bands from 9265 irreducible k-points. The sums over the Fermi surface are at 300 K, without spin–orbit coupling. The plasma frequency is Drude's, unscreened. All electrons are taken to have one mean free path λ, which isn't calculated. Correlations that make electrons heavier are left out."], "values": {"plasma_frequency_eV": 5.09, "rms_fermi_velocity_1e5_m_per_s": 7.42, "resistivity_times_mean_free_path_1e-16_ohm_m2": 15.1, "lowest_plasma_frequency_eV": 4.22, "highest_plasma_frequency_eV": 6.31, "resistivity_times_mean_free_path_along_best_axis_1e-16_ohm_m2": 10.1, "resistivity_times_mean_free_path_along_worst_axis_1e-16_ohm_m2": 21.6}, "structure": {"cell": {"a": 5.612, "b": 9.713, "c": 5.595, "beta": 109.72}, "sites": [["Hf", "4i", 0.2657, 0, 0.7412], ["Hf", "8j", 0.2423, 0.325, 0.7527], ["C", "4g", 0, 0.3345, 0], ["O", "2a", 0, 0, 0], ["N", "2d", 0, 0.5, 0.5], ["N", "4h", 0, 0.1663, 0.5]], "relaxed_in": "r²SCAN", "starting_structure": "a calculated one from the Alexandria database"}, "ground_state": {"method": "r²SCAN", "program": "dft", "energy_above_hull_meV_per_atom": 63, "magnetic_order": "none"}, "notes_on_the_results": {"notes": ["The plasma frequency is 6.31 eV at 14° from [101], 4.47 along b and 4.22 at 14° from [10−1], with a root mean square of 5.09. On their own k-mesh, these sums have 0.21 states per eV and atom at the Fermi level.", "The resistivity times λ is 10.1 × 10⁻¹⁶ Ω m² at 14° from [101], 18.8 along b and 21.6 at 14° from [10−1], with a harmonic mean of 15.1."]}, "run_times": {"this_property": ["r²SCAN single point with band energies, 15 runs (12 atoms, 288 k-points): from 14 s (bands at 159 k-points) to 65 s (bands at 1,662 k-points) on 16 vCPUs (AMD EPYC), summing to 9.2 min.", "BoltzTraP2, band interpolation and Boltzmann transport, 3 runs (12 atoms): from 9 s (5 bands, 159 irreducible k-points) to 14 s (6 bands, 1,233 irreducible k-points) on 4 vCPUs (Intel Xeon), summing to 33 s.", "BoltzTraP2, band interpolation and Boltzmann transport, 2 runs (12 atoms, 6 bands): 34 s (3,324 irreducible k-points) and 3.9 min (9,265 irreducible k-points) on 32 vCPUs (Intel Xeon).", "Together these used 4.9 vCPU-hours."]}}